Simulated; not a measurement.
{"formula": "CuICl2", "space_group": "P-1", "property": "magnetic ground state among collinear orders", "method": {"name": "r²SCAN+rVV10", "program": "dft", "known_error": "On oxides and halides that come out as metals without a U in our tests, it told rightly whether a magnet has a net moment or is an antiferromagnet in 25 of 44, and gave moments to 32 of 38 that have no magnetic order. Its competing phases and elements may have used any of our builds. Put on one zero, their energies agreed within 0.13 meV per atom in nine of ten, but about one magnetic run in fifty ended in another state."}, "notes": ["The moments are spins alone, and a site's is that within a sphere whose radius is about 0.4 of its atom's shortest bond.", "A label such as Cl1 counts that element's sites, in the structure's order.", "The values with spin–orbit coupling rest on a further run, with no atom moved and the spins started along c. All the others leave it out.", "The ground state's two gaps alone don't show whether spin–orbit coupling has inverted the bands.", "Without a U, r²SCAN+rVV10 can turn an insulating oxide or halide with moments into a metal.", "r²SCAN+rVV10 can give a metal moments that are too large, or that the real one lacks, and can choose the wrong order."], "caution": "Some of these results are doubtful; see the notes after them.", "structure": {"cell": {"a": 3.989, "b": 5.717, "c": 10.394, "alpha": 79.68, "beta": 69.39, "gamma": 82.05}, "sites": [["Cu", "2i", 0.2453, 0.2494, 0.0014], ["I", "2i", 0.1033, 0.2512, 0.5013], ["Cl", "2i", 0.0321, 0.5308, 0.1433], ["Cl", "2i", 0.4538, 0.966, 0.86]], "relaxed_in": "r²SCAN+rVV10", "starting_structure": "a calculated one from the Alexandria database"}, "values": {"magnetic_order": "antiferromagnetic", "kind_of_order_is_decided_in_this_method": true, "net_moment_μB_per_formula_unit": 0.0, "site_moments_μB": {"Cu": [0.56, -0.56], "Cl1": [0.16, -0.16]}, "with_spin_orbit": {"sizes_of_spin_moments_μB": {"Cu": 0.56, "Cl": {"from": 0.0, "to": 0.16}}}, "without_it_on_the_same_k_points": {"sizes_of_spin_moments_μB": {"Cu": 0.56, "Cl": {"from": 0.0, "to": 0.16}}}, "list_of_orders": [{"order": "the ground state's order (spins opposed in half of the Cu–Cu pairs at 3.27 Å, all at 3.64 Å, none at 3.68 Å, none at 4.01 Å and all at 9.74 Å)", "energy_meV_per_magnetic_atom": -6.3}, {"order": "spins opposed in half of the Cu–Cu pairs at 3.27 Å, none at 3.64 Å, all at 3.68 Å, none at 4.01 Å and all at 9.74 Å", "energy_meV_per_magnetic_atom": -6.1}, {"order": "spins opposed in half of the Cu–Cu pairs at 3.27 Å, all at 3.64 Å, none at 3.68 Å, all at 4.01 Å and none at 9.74 Å", "energy_meV_per_magnetic_atom": -6.1}, {"order": "spins opposed in half of the Cu–Cu pairs at 3.27 Å, none at 3.64 Å, all at 3.68 Å, all at 4.01 Å and none at 9.74 Å", "energy_meV_per_magnetic_atom": -6.0}, {"order": "parallel spins", "energy_meV_per_magnetic_atom": 0}, {"order": "spins opposed in all of the Cu–Cu pairs at 3.27 Å, all at 3.64 Å, all at 3.68 Å, none at 4.01 Å and all at 9.74 Å", "energy_meV_per_magnetic_atom": 15.7}]}, "ground_state": {"method": "r²SCAN+rVV10", "program": "dft", "energy_above_hull_meV_per_atom": 34}, "notes_on_the_results": {"notes": ["By their coarse meshes of k-points, the list's energies can be several meV off.", "Spins are parallel out to 3.24 Å, and opposed in all of the Cu–Cu pairs at 3.26 Å and in all at 3.68 Å. The spins form (011) layers 2.6 Å apart, two up and two down.", "This is the lowest state found from 23 collinear starts. The list's distances and energies, per Cu, are from rougher runs with fewer k-points, on the structure to which parallel spins first relaxed. With the two compared states relaxed and with the full k-points, this state lies 7.0 meV per Cu below parallel spins. The list leaves out further states, from −6.0 up.", "By our own fit to the orders' energies, the couplings compete. So a non-collinear order, which this search leaves out, is likely to be lower."]}}